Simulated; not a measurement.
{"formula": "PtSbS4", "space_group": "C2/m", "property": "electric field gradients and quadrupole couplings", "method": {"name": "r²SCAN+rVV10", "program": "dft", "known_error": "In our tests on 74 crystals, 83 quadrupole couplings of various elements lay typically 10% from the measured ones, and within 25% four times in five, though small ones can be far off."}, "notes": ["The gradients are for atoms at rest. Vzz is the tensor's principal value of largest size. A coupling is the size of eQVzz/h, for the isotope's tabulated quadrupole moment Q (Stone, IAEA, INDC(NDS)-0833, 2021). A site's number counts its element's sites in the structure's order.", "Spin–orbit coupling is left out, which can move the gradients at and beside Pt and Sb. In our tests it moved some heavy elements' by next to nothing, and Bi's in Bi₂Se₃ by over half."], "caution": "Some of these results are doubtful; see the notes after them.", "structure": {"cell": {"a": 11.545, "b": 3.603, "c": 6.229, "beta": 100.82}, "sites": [["Pt", "2a", 0, 0, 0], ["Sb", "2d", 0, 0.5, 0.5], ["S", "4i", 0.1284, 0, 0.3496], ["S", "4i", 0.3814, 0, 0.0982]], "relaxed_in": "r²SCAN+rVV10", "starting_structure": "a calculated one from the Alexandria database"}, "values": {"sites": {"Pt": {"Vzz_1e21_V_per_m2": null}, "Sb": {"Vzz_1e21_V_per_m2": 6.72, "asymmetry": 0.47, "Vzz_axis": "at 54° to its shortest bond (to S)", "isotope": "121Sb", "quadrupole_coupling_size_MHz": 88.2, "highest_NQR_line_MHz": 25.5}, "S1": {"Vzz_1e21_V_per_m2": 6.13, "asymmetry": 0.22, "isotope": "33S", "quadrupole_coupling_size_MHz": 10.3, "highest_NQR_line_MHz": 5.19}, "S2": {"Vzz_1e21_V_per_m2": -5.39, "asymmetry": 0.89, "isotope": "33S", "quadrupole_coupling_size_MHz": 9.05, "highest_NQR_line_MHz": 5.09}}}, "ground_state": {"method": "r²SCAN+rVV10", "program": "dft", "energy_above_hull_meV_per_atom": 77, "magnetic_order": "none"}, "notes_on_the_results": {"notes": ["In 10²¹ V/m², Vzz comes out as +6.71 (asymmetry 0.41) at Pt. That isn't given as a value, since it's what is left of large parts that cancel, on which our codes have disagreed.", "By Löwdin's projections, Sb's p orbital along the axis of Vzz holds 0.76 electrons, and the two across it 0.81 each on average. These counts move charge from anions to cations, so they compare only between sites with like neighbours, and to about 0.03 electron. In our tests an imbalance of under 0.2 electron followed the gradient poorly.", "At S1 and S2, a coarser mesh of k-points may change the gradient by up to a quarter, or by 0.04 × 10²¹ V/m² where it is small.", "Where the asymmetry is near 1, Vzz's sign and axis say little."]}, "run_times": {"this_property": ["r²SCAN+rVV10 single point with electric field gradients, 2 runs (6 atoms): 12 s (1,600 k-points) and 18 s (3,430 k-points) on 16 vCPUs (AMD EPYC).", "r²SCAN+rVV10 single point (6 atoms, 768 k-points): 10 s on 16 vCPUs (AMD EPYC).", "Together these used 11 vCPU-minutes."]}}